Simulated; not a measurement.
{"material": "amorphous Ge₇₂Si₁₅Bi₁₃ oxide", "family": "optical oxide films and glasses", "design": {"base": "Ge", "second": "Bi", "second_percent": 13, "third": "Si", "third_percent": 15, "fourth": null, "fourth_percent": 0}, "nominal_atomic_percent": {"Bi": 4.43, "Ge": 24.53, "O": 65.93, "Si": 5.11}, "method": "One cell of this glass, which learned potentials quenched from the melt and DFT then relaxed. One cell's values scatter about the glass's. Springs kept the hot anions from pairing. So fast a quench leaves more disorder than a real glass has, and the composition may really crystallise or unmix. VASP then calculated the cells in r²SCAN+rVV10 at one k-point, without spin. A cell counts as relaxed if no force is over 0.15 eV/Å. A learned potential proposes how the ions follow a strain or a field, and directions in which it slides are pinned. That can leave one cell's modulus a fifth too high. The moduli are Voigt's averages, an upper bound. Neighbours are counted within 1.32 times the cation's usual distance to its three nearest anions, and their means are over the cations. The mean bond length averages each kind of bond's median. The formation energy is from the elements' crystals and molecules, whose runs had their own cutoff and k-meshes, with no correction. The electrons' responses are plain r²SCAN's. The spectrum is of independent electrons on a finer mesh, with the empty bands raised by HSE06's shift. Tauc's line is fitted where α is 30,000 to 200,000 per cm, and no gap is given where it ends well below the cells' lowest transitions. The index is at 633 nm, from ε∞ in a finite field, with that spectrum's dispersion.", "check_against_measurements": {"summary": "Against measurements on dense films and bulk glasses of oxides and oxynitrides, this method's mean error, and its root-mean-square error in a change, were: density 1% low and 5% (45 cases); Young's modulus 18% low and 21% (29 cases); index 1% high and 3% (34 cases); dielectric constant κ 3% low and 37% (76 cases); Tauc gap 13% low and 23% (31 cases, and 1 with no value). Over amorphous materials of all sorts, they were 1% high and 2% for 50 bond lengths, and 1% high and 13% for 53 coordination numbers. No formation energy or thermal conductivity was compared.", "properties": {"density": {"bar": "met", "least_change_taken_as_resolved": "12%"}, "Young's modulus": {"bar": "missed, with an error in a change of 21% (23% among films), against a bar of 11% and 64% for predicting no change", "least_change_taken_as_resolved": "26%"}, "refractive index": {"bar": "missed, with an error in a change of 4.1% among films, against a bar of 3.5% and 19% for predicting no change", "least_change_taken_as_resolved": "7%"}, "dielectric constant κ": {"bar": "missed, with an error in a change of 37% (45% among films), against a bar of 15% and 90% for predicting no change", "least_change_taken_as_resolved": "57%"}, "Tauc gap": {"bar": "missed, with an error in a change of 23%, against a bar of 9% and 39% for predicting no change", "least_change_taken_as_resolved": "26%"}, "mean bond length": {"bar": "missed, with an error in a change of 2.7% among films, against a bar of 2% and 22% for predicting no change", "least_change_taken_as_resolved": "4%"}, "mean coordination number": {"bar": "missed, with an error in a change of 13% (15% among films), against a bar of 10% and 69% for predicting no change", "least_change_taken_as_resolved": "17%"}}}, "atoms_in_the_cell": {"Bi": 4, "Ge": 24, "O": 64, "Si": 5}, "density_g_per_cm3": 4.127, "youngs_modulus_gpa": 45.006, "mean_coordination": 4.152, "mean_bond_length_angstrom": 1.784, "formation_energy_ev_per_atom": -1.867, "static_dielectric_constant": 6.692, "refractive_index": 1.699, "tauc_gap_ev": 4.508, "bulk_modulus_gpa": 32.013, "shear_modulus_gpa": 17.779, "electronic_dielectric_constant": 2.81, "hse06_gap_between_levels_at_gamma_ev": 4.246, "failures": [], "structure_from_the_learned_potential": {"cubic_cell_side_angstrom": 11.543, "positions_angstrom": {"Bi": [[4.669, 9.417, 6.3], [2.324, 4.646, 0.738], [11.203, 9.553, 9.511], [10.912, 9.987, 5.015]], "Ge": [[10.751, 7.086, 3.04], [0.105, 0.993, 7.465], [0.786, 11.128, 2.228], [8.039, 5.426, 7.058], [0.186, 4.089, 4.019], [1.318, 6.821, 8.029], [8.286, 10.194, 10.358], [2.363, 5.535, 5.517], [6.215, 11.225, 3.502], [3.685, 7.419, 3.385], [8.658, 2.415, 7.022], [2.178, 2.052, 2.512], [7.852, 10.589, 6.208], [1.547, 3.617, 9.164], [2.509, 1.033, 5.547], [7.399, 7.705, 5.222], [8.363, 6.867, 9.934], [4.14, 2.042, 8.13], [8.912, 5.569, 1.076], [1.575, 8.443, 1.212], [9.389, 2.873, 2.63], [9.125, 11.263, 1.859], [3.222, 10.351, 3.425], [6.769, 2.69, 4.33]], "O": [[7.009, 11.196, 7.605], [4.919, 10.312, 2.845], [5.806, 4.067, 4.79], [9.38, 10.389, 8.961], [8.218, 8.865, 6.277], [9.232, 10.479, 0.329], [6.352, 4.994, 7.262], [7.777, 3.329, 3.092], [1.352, 10.099, 3.618], [10.933, 5.634, 3.964], [7.715, 1.961, 5.606], [3.115, 8.595, 2.122], [7.542, 2.194, 8.338], [1.224, 4.207, 5.449], [0.565, 1.315, 2.129], [9.113, 8.352, 10.416], [9.146, 4.077, 6.983], [2.761, 7.448, 8.834], [8.165, 6.173, 5.481], [4.409, 8.217, 10.721], [6.315, 10.508, 5.182], [5.256, 1.037, 9.0], [0.388, 10.902, 7.955], [0.765, 0.929, 5.777], [1.191, 5.086, 8.264], [9.238, 1.439, 1.674], [1.248, 3.699, 2.705], [7.327, 7.936, 3.488], [2.678, 0.099, 2.266], [3.866, 5.141, 6.3], [0.88, 10.0, 0.849], [4.996, 2.795, 6.826], [2.791, 2.112, 4.216], [0.64, 2.309, 8.458], [3.262, 3.168, 9.103], [5.118, 6.665, 2.831], [3.022, 1.039, 7.219], [1.864, 7.664, 11.244], [1.108, 3.8, 10.818], [10.442, 2.887, 4.05], [7.313, 5.795, 1.766], [3.175, 2.749, 1.267], [9.112, 11.173, 5.209], [10.164, 8.253, 4.158], [9.73, 7.01, 1.64], [3.537, 5.66, 10.739], [1.722, 6.949, 6.308], [11.484, 7.831, 8.25], [6.64, 9.521, 10.352], [5.821, 1.366, 3.677], [7.554, 0.313, 10.177], [3.427, 11.127, 5.071], [3.588, 8.755, 4.549], [10.57, 10.762, 2.815], [2.701, 6.082, 3.868], [6.345, 8.16, 1.039], [5.752, 7.712, 5.848], [8.962, 5.514, 10.884], [7.653, 10.795, 2.662], [0.777, 7.373, 2.302], [9.951, 1.3, 7.209], [6.635, 6.89, 10.253], [8.617, 6.523, 8.25], [9.847, 4.183, 1.571]], "Si": [[6.873, 0.795, 8.823], [3.213, 7.176, 10.383], [6.58, 7.15, 2.271], [6.004, 8.194, 10.989], [5.244, 4.301, 6.302]]}}, "structure_relaxed_by_dft": {"cubic_cell_side_angstrom": 11.462, "positions_angstrom": {"Bi": [[4.608, 9.34, 6.299], [2.39, 4.653, 0.769], [11.137, 9.501, 9.466], [10.835, 9.958, 5.018]], "Ge": [[10.678, 7.022, 3.075], [0.122, 1.012, 7.433], [0.771, 11.046, 2.198], [8.029, 5.386, 6.976], [0.205, 4.024, 4.004], [1.277, 6.821, 7.936], [8.238, 10.124, 10.265], [2.348, 5.469, 5.496], [6.163, 11.13, 3.476], [3.662, 7.335, 3.365], [8.598, 2.384, 6.98], [2.184, 2.028, 2.455], [7.787, 10.551, 6.198], [1.503, 3.649, 9.156], [2.502, 1.037, 5.506], [7.358, 7.673, 5.176], [8.321, 6.811, 9.844], [4.086, 2.038, 8.118], [8.883, 5.522, 1.06], [1.541, 8.343, 1.195], [9.341, 2.837, 2.623], [9.057, 11.172, 1.837], [3.195, 10.243, 3.4], [6.698, 2.676, 4.303]], "O": [[6.921, 11.147, 7.59], [4.888, 10.186, 2.817], [5.726, 4.052, 4.759], [9.312, 10.322, 8.846], [8.149, 8.823, 6.269], [9.216, 10.4, 0.302], [6.346, 4.95, 7.227], [7.749, 3.342, 3.113], [1.332, 10.011, 3.598], [10.859, 5.566, 4.001], [7.61, 1.916, 5.594], [3.086, 8.513, 2.094], [7.494, 2.216, 8.319], [1.236, 4.113, 5.447], [0.555, 1.315, 2.058], [9.064, 8.299, 10.347], [9.132, 4.032, 6.882], [2.729, 7.476, 8.723], [8.135, 6.133, 5.4], [4.359, 8.159, 10.66], [6.247, 10.449, 5.171], [5.201, 1.057, 9.016], [0.453, 10.848, 7.933], [0.75, 0.938, 5.727], [1.153, 5.093, 8.209], [9.143, 1.429, 1.638], [1.252, 3.684, 2.655], [7.294, 7.91, 3.441], [2.658, 0.091, 2.24], [3.836, 5.134, 6.337], [0.852, 9.903, 0.821], [4.941, 2.767, 6.794], [2.792, 2.106, 4.166], [0.56, 2.361, 8.435], [3.21, 3.173, 9.079], [5.092, 6.609, 2.764], [2.963, 1.038, 7.203], [1.817, 7.554, 11.142], [1.066, 3.842, 10.819], [10.395, 2.803, 4.044], [7.271, 5.75, 1.716], [3.205, 2.726, 1.22], [9.011, 11.12, 5.138], [10.09, 8.187, 4.196], [9.675, 6.97, 1.652], [3.499, 5.6, 10.557], [1.687, 6.919, 6.216], [11.357, 7.831, 8.14], [6.589, 9.453, 10.204], [5.761, 1.357, 3.615], [7.518, 0.33, 10.157], [3.42, 11.044, 5.042], [3.531, 8.663, 4.534], [10.492, 10.684, 2.81], [2.722, 5.955, 3.834], [6.341, 8.134, 0.999], [5.7, 7.633, 5.782], [8.952, 5.465, 10.785], [7.589, 10.681, 2.623], [0.79, 7.258, 2.311], [9.869, 1.237, 7.163], [6.585, 6.827, 10.148], [8.61, 6.49, 8.162], [9.825, 4.142, 1.564]], "Si": [[6.815, 0.824, 8.817], [3.176, 7.129, 10.26], [6.556, 7.115, 2.229], [5.961, 8.14, 10.883], [5.207, 4.28, 6.288]]}}, "run_times": ["melt and quench on the learned potential PET-MAD-S 1.6 (with VASP's single points, to correct its pressure), 6 runs (97 to 102 atoms): 7,227 to 9,920 s each on 4 vCPUs (AMD EPYC).", "r²SCAN+rVV10 relaxation in VASP, 6 runs (97 to 102 atoms): 932 to 3,173 s each on 16 vCPUs (AMD EPYC, Intel Xeon).", "r²SCAN response to a field in VASP, 4 runs (97 to 102 atoms): 3,054 to 3,350 s each on 16 vCPUs (AMD EPYC).", "r²SCAN response to a field in VASP (again, by damped steps, as the Born charges had missed their sum rule), 2 runs (97 atoms): 3,081 to 3,467 s each on 16 vCPUs (AMD EPYC, Intel Xeon).", "r²SCAN+rVV10 force constants in VASP, 3 runs (97 atoms): 1,759 to 2,244 s each on 16 vCPUs (AMD EPYC, Intel Xeon).", "r²SCAN+rVV10 elastic constants in VASP, 6 runs (97 to 102 atoms): 1,637 to 3,330 s each on 16 vCPUs (AMD EPYC).", "HSE06 levels in VASP, 4 runs (97 to 102 atoms): 251 to 344 s each on 16 vCPUs (AMD EPYC, Intel Xeon).", "r²SCAN optical spectrum in VASP, 4 runs (97 to 102 atoms): 641 to 776 s each on 16 vCPUs (AMD EPYC, Intel Xeon).", "r²SCAN response to a field in VASP (again, by damped steps, as the Born charges had missed their sum rule), with no result: 6,748 s on 16 vCPUs (AMD EPYC)."]}